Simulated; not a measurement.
{"formula": "La2Pd5Ge2", "space_group": "P4/mmm", "property": "electric field gradients and quadrupole couplings", "method": {"name": "r²SCAN", "program": "our DFT code", "known_error": "In our tests on 74 crystals, 83 quadrupole couplings of various elements lay typically 10% from the measured ones, and within 25% four times in five, though small ones can be far off."}, "notes": ["The gradients are for atoms at rest. Vzz is the tensor's principal value of largest size. A coupling is the size of eQVzz/h, for the isotope's tabulated quadrupole moment Q (Stone, IAEA, INDC(NDS)-0833, 2021). A site's number counts its element's sites in the structure's order."], "caution": "Some of these results are doubtful; see the notes after them.", "values": {"sites": {"La1": {"Vzz_1e21_V_per_m2": 1.93, "asymmetry": 0.0, "Vzz_axis": "along c", "isotope": "139La", "quadrupole_coupling_size_MHz": 9.6, "highest_NQR_line_MHz": 2.06}, "La2": {"Vzz_1e21_V_per_m2": -3.46, "asymmetry": 0.0, "Vzz_axis": "along c", "isotope": "139La", "quadrupole_coupling_size_MHz": 17.2, "highest_NQR_line_MHz": 3.69}, "Pd1": {"Vzz_1e21_V_per_m2": -7.04, "asymmetry": 0.0, "isotope": "105Pd", "quadrupole_coupling_size_MHz": 112, "highest_NQR_line_MHz": 33.7}, "Pd2": {"Vzz_1e21_V_per_m2": -6.29, "asymmetry": 0.12, "isotope": "105Pd", "quadrupole_coupling_size_MHz": 100, "highest_NQR_line_MHz": 30.0}, "Ge": {"Vzz_1e21_V_per_m2": 9.08, "asymmetry": 0.0, "isotope": "73Ge", "quadrupole_coupling_size_MHz": 43.0, "highest_NQR_line_MHz": 7.17}}}, "structure": {"cell": {"a": 4.37, "c": 9.02}, "sites": [["La", "1a", 0, 0, 0], ["La", "1b", 0, 0, 0.5], ["Pd", "1c", 0.5, 0.5, 0], ["Pd", "4i", 0, 0.5, 0.2254], ["Ge", "2h", 0.5, 0.5, 0.3592]], "relaxed_in": "r²SCAN", "starting_structure": "a calculated one from the Alexandria database"}, "ground_state": {"method": "r²SCAN", "program": "our DFT code", "energy_above_hull_meV_per_atom": 27, "magnetic_order": "none"}, "notes_on_the_results": {"notes": ["The gradient at Pd1 and Pd2 is what is left of large parts that cancel. In our repeats of gradients over 0.3 × 10²¹ V/m² that passed our other checks, our DFT code's and VASP's sizes differed by over a quarter at 3 of 36 sites of Pd and 12 of 55 of Pt.", "At Pd1, Pd2 and Ge, a coarser mesh of k-points may change the gradient by up to a quarter, or by 0.04 × 10²¹ V/m² where it is small."]}, "run_times": {"this_property": ["Our DFT code, r²SCAN single point with electric field gradients (9 atoms, 2,366 k-points): 16 s on 16 vCPUs (AMD EPYC).", "Our DFT code, r²SCAN single point with electric field gradients (9 atoms, 1,152 k-points): 37 s on 4 vCPUs (AMD EPYC).", "Together these used 6.7 vCPU-minutes."]}}